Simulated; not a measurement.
{"formula": "K2ZnPd2O6", "space_group": "C2/m", "property": "spin–orbit splittings at the band edges", "method": {"name": "r²SCAN with spin–orbit coupling", "program": "dft", "known_error": "In our tests on 11 semiconductors with no atom heavier than tellurium, r²SCAN's split-off energies were typically 5% under the measured ones (in Carrier and Wei, arXiv:cond-mat/0403409), while its gaps are usually too narrow, and its spin splittings have had only one test against measurement (Sakano et al., arXiv:1205.3005)."}, "notes": ["The bands, and so the gap, were made self-consistent with spin–orbit coupling, with no atom moved.", "The crystal has an inversion, which with time reversal keeps every level twofold, so no band's spins are split.", "Coordinates of k are in the reciprocal axes of the conventional cell.", "The remaining notes are on the crystal's structure and ground state.", "The gap of an oxide of Zn, Cd, In or tetravalent Sn in r²SCAN is often half the real one."], "values": {"r²SCAN_gap_without_the_coupling_eV": 1.76, "r²SCAN_gap_with_the_coupling_eV": 1.76, "valence_top_at": "near k = (0.23, 1, 0.35)", "conduction_bottom_at": "near k = (0.65, 0, −0.36)", "valence_spin_splitting_meV": 0, "valence_spin_splitting_coefficient_α_eV_Å": 0, "conduction_spin_splitting_meV": 0, "conduction_spin_splitting_coefficient_α_eV_Å": 0}, "structure": {"cell": {"a": 5.308, "b": 9.261, "c": 6.307, "beta": 105.57}, "sites": [["K", "4g", 0, 0.1635, 0], ["Zn", "2c", 0, 0, 0.5], ["Pd", "4h", 0, 0.334, 0.5], ["O", "4i", 0.2909, 0, 0.3297], ["O", "8j", 0.2258, 0.1734, 0.6691]], "relaxed_in": "r²SCAN", "starting_structure": "a calculated one from the Alexandria database"}, "ground_state": {"method": "r²SCAN", "program": "dft", "energy_above_hull_meV_per_atom": 0, "magnetic_order": "none"}, "notes_on_the_results": {"notes": ["Without the coupling, neither edge is a threefold level that lies clear of the other bands, so no split-off energy is given."]}, "run_times": {"this_property": ["r²SCAN+SOC single point with band energies (11 atoms, 80 k-points, with a search for the band edges over many further k-points): 15 s on 16 vCPUs (Intel Xeon)."]}}